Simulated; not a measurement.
{"formula": "Cu3Ir4O12", "space_group": "Im-3", "property": "Bader charges", "method": {"name": "r²SCAN+U (U = 3 eV on Cu), with Bader's analysis of the density", "program": "our DFT code", "known_error": "In our tests on over 100 crystals, our DFT code's and VASP's mean charges of an element differed by 0.01 e in the median, and by about 0.3 e at most, in perchlorates, where our DFT code's match a calculation with all the electrons."}, "notes": ["A Bader charge is not an oxidation state: in a salt it's usually smaller, and in an alloy it also counts how the atoms share the space.", "Our own script averages the atoms' charges, and gives any maximum of the density on a bond between two like atoms of a non-metal or metalloid to those atoms.", "Electrons between the atoms, as in an electride, count as an atom's unless the density has a maximum there.", "The values leave out spin–orbit coupling.", "The remaining notes are on the crystal's structure and ground state.", "The magnetic orders were compared without spin–orbit coupling, which is strong on Ir, and can change which is lowest.", "r²SCAN+U can choose the wrong magnetic order, or give one to a crystal that really has none."], "caution": "The crystal's structure or ground state is in some doubt; see the notes after the results.", "values": {"mean_charges_e": {"Cu": 1.2, "Ir": 1.97, "O": -0.96}, "mean_basin_volumes_Å3": {"Cu": 9.1, "Ir": 11.7, "O": 10.6}}, "structure": {"cell": {"a": 7.408}, "sites": [["Cu", "6b", 0, 0.5, 0.5], ["Ir", "8c", 0.25, 0.25, 0.25], ["O", "24g", 0, 0.1822, 0.3135]], "relaxed_in": "r²SCAN+U (U = 3 eV on Cu)", "starting_structure": "a calculated one from the Alexandria database"}, "ground_state": {"method": "r²SCAN+U", "program": "our DFT code", "energy_above_hull_meV_per_atom": 62, "magnetic_order": "ferromagnetic", "kind_of_order_is_decided_in_this_method": false}, "notes_on_the_results": {"notes": ["The remaining notes are on the crystal's structure and ground state.", "The magnetic order is undecided, since the lowest states are too close to rank with confidence.", "The crystal comes out as a metal with its U, which suits insulators: a U favours moments, and an order of charges or orbitals that would open a gap can be missed."]}, "run_times": {"this_property": ["Our DFT code, r²SCAN+U single point with Bader charges (19 atoms, 8×8×8 k-mesh, spin-polarised): 31 s on 16 vCPUs (AMD EPYC)."]}}